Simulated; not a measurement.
{"formula": "CsLi2(OH)3", "space_group": "P2_1/m", "property": "Seebeck coefficient against doping and temperature", "of": {"carriers": "electrons"}, "method": {"name": "Boltzmann equation at a constant relaxation time, on r²SCAN's bands with spin–orbit coupling", "program": "The DFT code and BoltzTraP2 26.3.1", "known_error": "In our only tests with gaps over 1 eV in r²SCAN, on three oxides and TiCoSb, whose gaps reach 2.2 eV, it fell short of all 14 measured coefficients, typically by a third."}, "notes": ["BoltzTraP2 interpolated the bands from 144 k-points that symmetry leaves distinct, and misses further points near the edges by about 1 meV.", "Each mass is that of one parabolic band with as many electrons and the same conductivity or Seebeck coefficient.", "The values without an axis are for grains of all orientations side by side. In so low a symmetry the axes are the conductivity's principal ones, which are found anew at each doping and temperature.", "While one sign of carrier conducts, the coefficient depends on how the relaxation time changes with energy, and not on its length. The second set of values has scattering in proportion to the density of states, which in doped crystals missed measurements by more, nearly always falling short, and sometimes had the wrong sign.", "The highest power factor is sought among the dopings of 10¹⁷ to 10²¹ per cm³ that give the coefficient the carriers' own sign, and leave the Fermi level within 0.5 eV of the gap.", "Doping only moves the Fermi level in the static crystal's bands, which is crude at 10²¹ per cm³. Phonon drag and polarons are left out, and whether the crystal can be so doped or so heated isn't calculated.", "The remaining notes are on the crystal's structure and ground state.", "The gap in r²SCAN is typically 20 to 30% too narrow, by our tests."], "caution": "Some of these results are doubtful; see the notes after them.", "structure": {"cell": {"a": 6.353, "b": 5.291, "c": 6.32, "beta": 106.17}, "sites": [["Cs", "2e", 0.2253, 0.25, 0.3436], ["Li", "4f", 0.3155, 0.5036, 0.8497], ["O", "2e", 0.0906, 0.25, 0.8163], ["O", "2e", 0.5705, 0.25, 0.9022], ["O", "2e", 0.712, 0.25, 0.3818], ["H", "2e", -0.0314, 0.25, 0.878], ["H", "2e", 0.6157, 0.25, 0.7692], ["H", "2e", 0.8409, 0.25, 0.5067]], "relaxed_in": "r²SCAN", "starting_structure": "a measured one from the Crystallography Open Database"}, "values": {"net_doping_per_cm3": [1e+18, 1e+19, 1e+20, 1e+21], "seebeck_coefficient_microvolt_per_K": {"300 K": [-408, -217, -71, null], "600 K": [-498, -303, -128, null], "900 K": [-552, -355, -171, null]}, "seebeck_coefficient_with_scattering_by_density_of_states_microvolt_per_K": {"300 K": [-358, -173, -45, null], "600 K": [-448, -254, -89, null], "900 K": [-500, -304, -124, null]}, "seebeck_coefficient_by_axis_microvolt_per_K": {"best conducting": {"300 K": [-408, -217, -71, null], "600 K": [-499, -304, -129, null], "900 K": [-554, -357, -173, null]}, "second": {"300 K": [-408, -217, -71, null], "600 K": [-499, -303, -128, null], "900 K": [-553, -356, -171, null]}, "third": {"300 K": [-407, -216, -70, null], "600 K": [-497, -301, -126, null], "900 K": [-549, -352, -167, null]}}, "conductivity_over_relaxation_time_1e18_per_ohm_m_s": {"300 K": [0.054, 0.53, 5.1, null], "600 K": [0.052, 0.52, 5.0, null], "900 K": [0.05, 0.5, 4.8, null]}, "conductivity_over_relaxation_time_by_axis_1e18_per_ohm_m_s": {"best conducting": {"300 K": [0.058, 0.58, 5.6, null], "600 K": [0.056, 0.56, 5.5, null], "900 K": [0.055, 0.55, 5.3, null]}, "second": {"300 K": [0.053, 0.53, 5.1, null], "600 K": [0.051, 0.51, 4.9, null], "900 K": [0.05, 0.49, 4.8, null]}, "third": {"300 K": [0.05, 0.5, 4.7, null], "600 K": [0.048, 0.48, 4.6, null], "900 K": [0.046, 0.46, 4.4, null]}}, "fermi_level_above_the_conduction_band_bottom_eV": {"300 K": [-0.06, 0.01, 0.14, null], "600 K": [-0.17, -0.04, 0.13, null], "900 K": [-0.3, -0.12, 0.1, null]}, "conductivity_mass_in_electron_masses": {"300 K": [0.52, 0.53, 0.55, null], "600 K": [0.54, 0.54, 0.56, null], "900 K": [0.56, 0.56, 0.58, null]}, "seebeck_mass_in_electron_masses": {"300 K": [0.51, 0.52, 0.52, null], "600 K": [0.52, 0.52, 0.53, null], "900 K": [0.53, 0.53, 0.53, null]}, "highest_power_factor_over_relaxation_time_1e10_W_per_m_K2_s": {"300 K": 3.0, "600 K": 8.1, "900 K": 14}, "doping_at_that_power_factor_per_cm3": {"300 K": 3e+19, "600 K": 9e+19, "900 K": 2e+20}, "seebeck_coefficient_at_that_power_factor_microvolt_per_K": {"300 K": -131, "600 K": -135, "900 K": -139}, "gap_of_these_bands_eV": 5.11}, "ground_state": {"method": "r²SCAN", "program": "dft", "energy_above_hull_meV_per_atom": 0, "magnetic_order": "none"}, "notes_on_the_results": {"notes": ["The bands have a gap of 5.11 eV, against a gap of 5.12 eV without spin–orbit coupling.", "Within 0.3 eV of their bottom, the conduction bands have minima at Γ (one valley).", "A null Seebeck coefficient at one doping is where the Fermi level would lie over 0.5 eV beyond the gap, which wasn't calculated.", "The remaining notes are on the crystal's structure and ground state.", "Learned potentials relaxed some other structures of this formula and put them higher, and DFT didn't calculate them, so one may still be lower."]}, "run_times": {"this_property": ["r²SCAN+SOC single point with band energies, 3 runs (18 atoms, 54 k-points): from 12 s (bands at 35 k-points) to 17 s (bands at 66 k-points) on 16 vCPUs (AMD EPYC), summing to 46 s.", "BoltzTraP2, band interpolation and Boltzmann transport (18 atoms, 12 bands, 144 irreducible k-points): 8 s on 4 vCPUs (AMD EPYC).", "BoltzTraP2, band interpolation and search for valleys (18 atoms, 12 bands, 144 irreducible k-points): 5 s on 4 vCPUs (AMD EPYC).", "Together these used 13 vCPU-minutes."]}}